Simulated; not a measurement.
{"formula": "Ag2MnHCl6", "space_group": "Pnnm", "property": "electric field gradients and quadrupole couplings", "method": {"name": "r²SCAN+U (U = 1.7 eV on Mn)", "program": "dft", "known_error": "In our tests on 74 crystals, none a known magnet or with a U, 83 quadrupole couplings lay typically 10% from the measured ones, but small ones can be far off, and in four salts with nearly degenerate d orbitals Fe's Mössbauer splittings were mostly 1.6 to 3 times too large."}, "notes": ["The gradients are for atoms at rest. Vzz is the tensor's principal value of largest size. A coupling is the size of eQVzz/h, for the isotope's tabulated quadrupole moment Q (Stone, IAEA, INDC(NDS)-0833, 2021). A site's number counts its element's sites in the structure's order.", "The gradients are those of the magnetic state, whose order, uneven filling of the orbitals or slight distortion can give a site a gradient or an asymmetry that the structure's symmetry forbids. Where it makes a site's atoms differ, the largest is given. An NQR line leaves out the hyperfine field of that order, which would split it.", "Our tests had no ²H.", "The remaining notes are on the crystal's structure and ground state.", "In our tests on five chlorides and bromides, the gap in r²SCAN with a U was up to 1.5 eV too narrow.", "r²SCAN+U can choose the wrong magnetic order, or give one to a crystal that really has none."], "caution": "Some of these results are doubtful; see the notes after them.", "values": {"sites": {"Ag": {"Vzz_1e21_V_per_m2": 0.99, "asymmetry": 0.09}, "Mn": {"Vzz_1e21_V_per_m2": 7.02, "asymmetry": 0.06, "isotope": "55Mn", "quadrupole_coupling_size_MHz": 56.0, "highest_NQR_line_MHz": 16.8}, "H": {"Vzz_1e21_V_per_m2": 0.55, "asymmetry": 0.03, "isotope": "2H", "quadrupole_coupling_size_MHz": 0.038, "highest_NQR_line_MHz": 0.029}, "Cl1": {"Vzz_1e21_V_per_m2": 14.3, "asymmetry": 0.22, "Vzz_axis": "towards a neighbouring H", "isotope": "35Cl", "quadrupole_coupling_size_MHz": 28.3, "highest_NQR_line_MHz": 14.2}, "Cl2": {"Vzz_1e21_V_per_m2": 14.6, "asymmetry": 0.94, "Vzz_axis": "towards a neighbouring Mn", "isotope": "35Cl", "quadrupole_coupling_size_MHz": 28.9, "highest_NQR_line_MHz": 16.4}}}, "structure": {"cell": {"a": 5.789, "b": 6.819, "c": 11.043}, "sites": [["Ag", "4e", 0, 0, 0.1845], ["Mn", "2c", 0, 0.5, 0], ["H", "2d", 0, 0.5, 0.5], ["Cl", "4g", 0.2814, 0.1355, 0], ["Cl", "8h", 0.2194, 0.6493, 0.1494]], "relaxed_in": "r²SCAN+U (U = 1.7 eV on Mn)", "starting_structure": "a calculated one from the Alexandria database"}, "ground_state": {"method": "r²SCAN+U", "program": "dft", "energy_above_hull_meV_per_atom": 69, "magnetic_order": "ferromagnetic"}, "notes_on_the_results": {"notes": ["By Löwdin's projections, Cl1's p orbital along the axis of Vzz holds 1.63 electrons, and the two across it 1.92 each on average; Cl2's p orbital along the axis of Vzz holds 1.69 electrons, and the two across it 1.92 each on average. These counts move charge from anions to cations, so they compare only between sites with like neighbours, and to about 0.03 electron. In our tests such counts followed large changes of a gradient, but not always those of about 10%.", "Where the asymmetry is near 1, Vzz's sign and axis say little.", "The remaining notes are on the crystal's structure and ground state.", "The electrons with a U may settle in several states, and this is the lowest that a search found in this cell."]}, "run_times": {"this_property": ["r²SCAN+U single point with electric field gradients (20 atoms, 144 k-points, spin-polarised): 75 s on 16 vCPUs (Intel Xeon).", "r²SCAN+U single point (20 atoms, 144 k-points, spin-polarised): 64 s on 16 vCPUs (Intel Xeon).", "Together these used 37 vCPU-minutes."]}}